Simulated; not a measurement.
{"formula": "SrGeO3", "space_group": "P-1", "property": "point defect", "of": {"defect": "O vacancy", "site": ["O", "2i", 0.0426, 0.4141, 0.4035]}, "method": {"name": "DD-RSH-CAM supercell at one k-point, with the atoms held where r²SCAN left them after a search in PBEsol, and corrected for its size", "program": "VASP 6.6.1, with our DFT code for the band gap and the permittivities, and pydefect 0.10.1 for the correction", "known_error": "Seven anion vacancies' levels were 0.2 eV from measured ones on average."}, "notes": ["In our tests on nine oxides of Zn, Cd or main-group metals, DD-RSH-CAM's gap was always wider than the measured one, by 0.7 eV on average. So this gap may be too wide, and levels may lie nearer one edge or both than is given.", "The remaining notes are on the crystal's structure and ground state.", "The gap in r²SCAN is typically 20 to 30% too narrow, by our tests."], "caution": "Some of these results are doubtful; see the notes after them.", "values": {"host_band_gap_eV": 7.44, "stable_charges": [2, 0], "further_charges_may_be_stable": true, "transition_levels": [{"charges": "+2/0", "above_valence_band_eV": 4.1, "below_conduction_band_eV": 3.35}]}, "structure": {"cell": {"a": 8.664, "b": 9.956, "c": 11.178, "alpha": 73.93, "beta": 89.95, "gamma": 77.87}, "sites": [["Sr", "2i", 0.0681, 0.1484, 0.1562], ["Sr", "2i", 0.1011, 0.1488, 0.5155], ["Sr", "2i", 0.2483, 0.4979, 0.0105], ["Sr", "2i", 0.2486, 0.5023, 0.5087], ["Sr", "2i", 0.4153, 0.8501, 0.3371], ["Sr", "2i", 0.4237, 0.8425, 0.9858], ["Ge", "2i", 0.0032, 0.4952, 0.7507], ["Ge", "2i", 0.1056, 0.7909, 0.2165], ["Ge", "2i", 0.2406, 0.2034, 0.861], ["Ge", "2i", 0.2546, 0.7949, 0.7108], ["Ge", "2i", 0.4, 0.2037, 0.359], ["Ge", "2i", 0.4972, 0.5068, 0.7487], ["O", "2i", 0.0037, 0.5866, 0.86], ["O", "2i", 0.0426, 0.4141, 0.4035], ["O", "2i", 0.0774, 0.8963, 0.635], ["O", "2i", 0.0903, 0.1094, 0.8434], ["O", "2i", 0.1234, 0.6265, 0.178], ["O", "2i", 0.1308, 0.7631, 0.3757], ["O", "2i", 0.1849, 0.3684, 0.7403], ["O", "2i", 0.2308, 0.8965, 0.1409], ["O", "2i", 0.2436, 0.76, 0.8708], ["O", "2i", 0.2507, 0.2393, 0.0035], ["O", "2i", 0.2732, 0.1024, 0.3294], ["O", "2i", 0.3148, 0.6288, 0.6745], ["O", "2i", 0.3675, 0.2398, 0.5009], ["O", "2i", 0.3836, 0.3672, 0.2382], ["O", "2i", 0.4015, 0.8937, 0.6467], ["O", "2i", 0.42, 0.0971, 0.8444], ["O", "2i", 0.4539, 0.5865, 0.3588], ["O", "2i", 0.4949, 0.4154, 0.903]], "relaxed_in": "r²SCAN", "starting_structure": "a measured one from the Crystallography Open Database"}, "ground_state": {"method": "r²SCAN", "program": "our DFT code", "energy_above_hull_meV_per_atom": 0, "magnetic_order": "none"}, "notes_on_the_results": {"notes": ["Charges from +2 to 0 were calculated, in a supercell of 120 atoms whose images lie 11.7 Å apart. There, at one mean-value k-point, away from Γ, VASP relaxed eight defect structures with PBEsol, and then, with r²SCAN, the best at each charge that the defect held. A relaxation stops, often at its first step in the second functional, once it is predicted to gain under 4 meV more in the first or 8 meV in the second, and that gain is counted. One that runs out of steps may have up to 50 meV left. The size correction (after Kumagai and Oba) uses a static permittivity of 8.2 to 10.4 by axis. Of three sites it is on the one that is lowest at a charge of +2, by 1.08 and 1.40 eV in PBEsol. Its other charges were started only there, and on another site its levels may differ. Of the 18 sites that O has, only three were calculated.", "VASP then ran DD-RSH-CAM on three of the defect's structures and on the perfect cell, with the atoms held. Those are the states that were stable in r²SCAN or might become so, and the hybrid hasn't tested any other charge. The valence-band top is the perfect cell's highest level, moved by r²SCAN's step from its k-point to the true top, and the gap of 7.4 eV is DD-RSH-CAM's by our DFT code. DD-RSH-CAM's share of exact exchange falls from 100% at short range to 33% at long range, which is the inverse of the crystal's electronic permittivity, and is half way between at 0.4 Å.", "As the Fermi level rises through the gap, the defect's charge goes from +2 to 0. (+2/0) lies 4.10 eV above the valence-band top and 3.35 eV below the conduction-band bottom. It takes more than one electron at once (negative U), and there the charge +1 lies 0.40 eV higher. No negative state was found to be stable in the gap.", "Counting from the valence-band top, the study from r²SCAN's energies, in HSE06's gap of 5.2 eV, has (+2/0) at 2.32 eV. That puts (+2/0) 2.93 eV below HSE06's conduction-band bottom.", "At a charge of +2, its nearest Ge (at first 1.71 Å away) moves about 0.9 Å outwards. At a charge of 0, its nearest Ge (at first 1.71 Å away) moves about 0.25 Å inwards.", "At a charge of +1, DD-RSH-CAM leaves a force of 1.7 eV/Å, net of any in the perfect cell, on an atom of a localised state that misses being stable by 0.40 eV, so that state might gain up to some tenths of an eV by relaxing.", "No run was made at a negative charge, since the search stops where PBEsol shows no level of the defect's own for more electrons, so such a state isn't ruled out."]}, "run_times": {"this_property": ["Our DFT code, r²SCAN DFPT permittivity and Born charges with their ground state (60 atoms, 12 k-points, further k-points of its own for the field's response): 2.1 min on 16 vCPUs (Intel Xeon).", "Our DFT code, RPA@r²SCAN dielectric matrix at one q-point with its ground state (60 atoms, 1 k-point, 3,772 empty bands, 100 eV screening cutoff): 3.3 min on 16 vCPUs (AMD EPYC).", "Our DFT code, DD-RSH-CAM single point (60 atoms, 8 k-points): 8.8 min on 32 vCPUs (Intel Xeon).", "Our DFT code, DD-RSH-CAM's screened stand-in single point with band energies (60 atoms, 8 k-points, bands at 1 k-point): 11 min on 32 vCPUs (Intel Xeon).", "Our DFT code, r²SCAN single point (60 atoms, 12 k-points): 23 s on 4 vCPUs (Intel Xeon 6975P-C).", "Our DFT code, HSE06 single point with band energies (60 atoms, 8 k-points, bands at 1 k-point): 7.6 min on 32 vCPUs (Intel Xeon).", "Our DFT code, r²SCAN single point with band energies (60 atoms, 24 k-points, bands at 4 k-points): 90 s on 4 vCPUs (Intel Xeon 6975P-C).", "Our DFT code, r²SCAN DFPT Γ-point phonons, permittivity and Born charges with their ground state (60 atoms, 12 k-points, further k-points of its own for the field's response): 6.8 min on 16 vCPUs (AMD EPYC).", "pydefect, finite-size charge corrections, 10 runs: 2 to 4 s each on 4 vCPUs, summing to 28 s.", "Its runs, timed or not, include those on the perfect crystal, and the semilocal search for the defect's structures."]}}